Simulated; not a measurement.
{"formula": "BN", "crystal": "cubic BN", "space_group": "F-43m", "property": "how much a point defect lowers the lattice thermal conductivity", "of": {"defect": "H on N's site", "site": "4c (0.25, 0.25, 0.25)", "charge": 0, "unpaired_electrons": 0, "guest's_distance_from_that_site_in_r²SCAN_Å": 0.68, "masses_amu": {"H": 1.0, "N": 14.0}, "1e20_per_cm3_as_percent_of_the_atoms": 0.059}, "series": ["Defects on N's site in cubic BN, at a charge of 0, as scatterers of heat", "H on N's site in cubic BN, at each charge, as a scatterer of heat", "H on N's site in different crystals, at a charge of 0, as a scatterer of heat"], "method": {"programs": "VASP 6.6.1 for the forces, phono3py 4.13 for three-phonon scattering and the Boltzmann equation, FourPhonon 1.3 for four-phonon scattering, and our own scripts for the sum over the three lowest branches, isotope scattering (by Tamura's formula), relaxations, force constants and T-matrix", "steps": ["The defect's spin and starting structure were taken from a separate search of ours in VASP, among several structures. By that search's energies in r²SCAN, set against HSE06's band edges, this is its stable charge for Fermi levels from 3.6 to 4.02 eV above the valence-band top, in a gap of 5.79 eV.", "It was relaxed in r²SCAN in supercells of 64 and 216 sites, and from r²SCAN's structure in HSE06 and in PBEsol in 64, each at that method's own lattice constants. Since one k-point can distort a defect in the small supercell, r²SCAN relaxed it there with 4 symmetric ones, and the force that one alone then leaves was taken out of the other two methods' relaxations. Its distances and stretching constants are given for the large supercell in r²SCAN, and for the small one in the other two.", "In each of those, force constants were calculated for the guest and its first neighbours, and for any far-moved or spin-bearing atoms and their neighbours, by moves of ±0.02 Å, with symmetry used for equivalent atoms. In r²SCAN's small supercell that was done for the nearest 17 atoms, out to about the second neighbours, and every method takes the outer ones' part from there. HSE06 and PBEsol take the change from the small supercell to the large one from r²SCAN. Further out, to about 7 Å, the change in the force constants comes from the defect's strain and the pure crystal's third-order constants.", "Each phonon's rate of scattering is the T-matrix's, which holds to all orders for one defect in an endless crystal (after Mingo and others, 2010). It's averaged over the defect's orientations, multiplied by the concentration, and added to the phonon's other rates. A rate that is given for a frequency is a weighted mean over the phonons within about 12% of it, each scaled to it as the fourth power (or within about 20% and as the square, for the pure crystal's). So near a sharp resonance it can be far from the rate at that very frequency. Mass and bonds interfere, so their separate parts don't add up to the whole. A resonance here is a frequency at which one scattering channel's phase shift rises through an odd multiple of π/2, where that channel scatters as strongly as it can. It may be sharp or very broad, and is counted only if the shift goes on by at least 0.1π before it falls back. The shifts are found with the crystal's spectrum smoothed over about 0.2% of its highest frequency, so a resonance that needs a sharper feature of that spectrum, such as a flat band's edge, isn't counted. In 200 tests on coarser grids of frequencies and wavevectors, 96% gave the same result within 3%. In the others the lowest resonance moved by up to 60%, or was found on only one grid.", "The pure crystal was relaxed in each method, at 0 K and with no thermal expansion. HSE06's was relaxed in r²SCAN with the hybrid's change in the forces and stress added, as found in a supercell of 64 atoms.", "Its harmonic force constants come from moving each atom by ±0.02 Å, in r²SCAN in a supercell of 216 atoms. HSE06's and PBEsol's are those, plus the method's own difference from r²SCAN in 64 atoms. Each supercell has one k-point, away from Γ, and a cutoff of 420 eV. The dipoles' long-range part has VASP's Born charges in PBEsol, and the electronic permittivity in r²SCAN from our DFT code. It's multiplied by 0.97 in HSE06 and 0.83 in PBEsol, as fitted to their distant force constants.", "Its third- and fourth-order constants were fitted to the forces in small, randomly shaken supercells, in r²SCAN and in PBEsol. HSE06 has no fit of its own. It takes r²SCAN's, with the third order multiplied by 1.06, the ratio of the two methods' cubic forces in one shaken supercell.", "The conductivity is the lattice's alone, with three-phonon, four-phonon and natural isotope scattering, and is a mean over directions unless one is named. Relaxation times were summed over a mesh of 29,791 wavevectors, except in the three lowest branches, which our own script summed over 6,000 distinct ones that crowd towards Γ. There the three- and four-phonon rates are interpolated, with the three-phonon ones near Γ calculated on meshes two and four times as fine. For longer waves than were calculated, both are taken to fall as the square of the frequency. What the full solution of the Boltzmann equation adds to the relaxation times' result was taken from a mesh of 9,261 wavevectors, and the tunnelling between branches was added."], "known_error": "This method missed our pass mark against measurements at 300 K. For 11 impurities that give few free carriers, r²SCAN's added thermal resistivity is typically off by a factor of 1.6, either way, where the mark was 1.5. The worst three are off by 2.5 to 3, and the conductivity itself typically by 22%. Of 21 pairs of their samples that differ clearly, 15 are in the right order. A twelfth impurity gave no result. The change in the force constants is cut off beyond the nearest atoms, in every method alike. Against r²SCAN's own forces for a frozen sound wave, on ten dopants, that put the bonds' part of the scattering off by about 10% in the middle of the acoustic band, and by a typical factor of 1.5 (2.7 at worst) at the lowest frequencies tested, either way. Against published calculations of 12 defects, r²SCAN's added resistivity is within 40% for nine. For three shallow dopants it's about two to four times smaller than theirs, which we haven't explained."}, "results": {"r²SCAN": {"mean_conductivity_at_300_K_W_per_m_K": {"pure": 788, "1e17 per cm³": 784, "1e18 per cm³": 749, "1e19 per cm³": 575, "1e20 per cm³": 265, "1e21 per cm³": 82.8}, "defects_per_cm3_that_lower_it_by": {"a tenth": 2.3e+18, "half": 3.8e+19}, "with_1e20_defects_per_cm3": {"fall_at_300_K_percent": 66, "added_thermal_resistivity_at_300_K_m_K_per_kW": 2.5, "conductivity_at_300_K_with_part_of_the_scattering_W_per_m_K": {"the change of mass alone": 690, "the change of the bonds alone": 272}, "other_conductivities_W_per_m_K": {"at 200 K": {"pure": 1530, "with_defects": 420}, "at 400 K": {"pure": 588, "with_defects": 233}, "at 600 K": {"pure": 414, "with_defects": 204}, "with boundaries that limit free paths to 20 nm, at 300 K": {"pure": 67.5, "with_defects": 50.6}, "with boundaries that limit free paths to 100 nm, at 300 K": {"pure": 216, "with_defects": 107}, "with boundaries that limit free paths to 1000 nm, at 300 K": {"pure": 535, "with_defects": 172}}, "below_which_half_of_the_heat_is_carried_by_relaxation_times_at_300_K": {"frequency_THz": {"pure": 11}, "free_path_nm": {"pure": 270}}, "mean_scattering_rates_of_phonons_at_300_K_per_ns": {"3 THz": {"by_the_defects": 1.0, "by_their_mass_alone": 0.023, "by_their_bonds_alone": 1.6, "in_the_pure_crystal": 5.4}, "4 THz": {"by_the_defects": 3.6, "by_their_mass_alone": 0.071, "by_their_bonds_alone": 12, "in_the_pure_crystal": 9.0}, "6 THz": {"by_the_defects": 28, "by_their_mass_alone": 0.35, "by_their_bonds_alone": 180, "in_the_pure_crystal": 19}, "8 THz": {"by_the_defects": 170, "by_their_mass_alone": 1.0, "by_their_bonds_alone": 41, "in_the_pure_crystal": 27}, "12 THz": {"by_the_defects": 300, "by_their_mass_alone": 4.6, "by_their_bonds_alone": 190, "in_the_pure_crystal": 39}, "16 THz": {"by_the_defects": 160, "by_their_mass_alone": 16, "by_their_bonds_alone": 130, "in_the_pure_crystal": 69}}}, "lowest_resonance": {"frequency_THz": 10}, "the_guest's_neighbours": [{"to": "1 B", "distance_Å": 1.11, "stretching_constant_eV_per_Å2": 29.8}, {"to": "3 B", "distance_Å": 1.97, "stretching_constant_eV_per_Å2": 1.1}], "N's_neighbours_in_the_pure_crystal": [{"to": "4 B", "distance_Å": 1.56, "stretching_constant_eV_per_Å2": 9.3}], "principal_stiffnesses_against_moving_that_atom_alone_eV_per_Å2": {"H": [4.5, 4.5, 36.1], "N in the pure crystal": [38.5, 38.5, 38.5]}}, "HSE06": {"mean_conductivity_at_300_K_W_per_m_K": {"pure": 879, "1e17 per cm³": 874, "1e18 per cm³": 834, "1e19 per cm³": 637, "1e20 per cm³": 293, "1e21 per cm³": 94.3}, "defects_per_cm3_that_lower_it_by": {"a tenth": 2.2e+18, "half": 3.7e+19}, "with_1e20_defects_per_cm3": {"fall_at_300_K_percent": 67, "added_thermal_resistivity_at_300_K_m_K_per_kW": 2.3, "conductivity_at_300_K_with_part_of_the_scattering_W_per_m_K": {"the change of mass alone": 764, "the change of the bonds alone": 303}, "other_conductivities_W_per_m_K": {"at 200 K": {"pure": 1720, "with_defects": 477}, "at 400 K": {"pure": 651, "with_defects": 254}, "at 600 K": {"pure": 460, "with_defects": 223}, "with boundaries that limit free paths to 20 nm, at 300 K": {"pure": 69.4, "with_defects": 52.2}, "with boundaries that limit free paths to 100 nm, at 300 K": {"pure": 226, "with_defects": 112}, "with boundaries that limit free paths to 1000 nm, at 300 K": {"pure": 579, "with_defects": 184}}, "below_which_half_of_the_heat_is_carried_by_relaxation_times_at_300_K": {"frequency_THz": {"pure": 11}, "free_path_nm": {"pure": 310}}, "mean_scattering_rates_of_phonons_at_300_K_per_ns": {"3 THz": {"by_the_defects": 0.89, "by_their_mass_alone": 0.022, "by_their_bonds_alone": 1.4, "in_the_pure_crystal": 4.7}, "4 THz": {"by_the_defects": 3.2, "by_their_mass_alone": 0.068, "by_their_bonds_alone": 10, "in_the_pure_crystal": 8.4}, "6 THz": {"by_the_defects": 24, "by_their_mass_alone": 0.33, "by_their_bonds_alone": 200, "in_the_pure_crystal": 16}, "8 THz": {"by_the_defects": 140, "by_their_mass_alone": 1.0, "by_their_bonds_alone": 35, "in_the_pure_crystal": 23}, "12 THz": {"by_the_defects": 290, "by_their_mass_alone": 4.4, "by_their_bonds_alone": 180, "in_the_pure_crystal": 35}, "16 THz": {"by_the_defects": 160, "by_their_mass_alone": 16, "by_their_bonds_alone": 140, "in_the_pure_crystal": 65}}}, "lowest_resonance": {"frequency_THz": 10}, "the_guest's_neighbours": [{"to": "1 B", "distance_Å": 1.11, "stretching_constant_eV_per_Å2": 30.5}, {"to": "3 B", "distance_Å": 1.95, "stretching_constant_eV_per_Å2": 1.2}], "N's_neighbours_in_the_pure_crystal": [{"to": "4 B", "distance_Å": 1.56, "stretching_constant_eV_per_Å2": 10.5}], "principal_stiffnesses_against_moving_that_atom_alone_eV_per_Å2": {"H": [4.4, 4.4, 36.5], "N in the pure crystal": [40.2, 40.2, 40.2]}}, "PBEsol": {"mean_conductivity_at_300_K_W_per_m_K": {"pure": 844, "1e17 per cm³": 838, "1e18 per cm³": 796, "1e19 per cm³": 595, "1e20 per cm³": 262, "1e21 per cm³": 79.4}, "defects_per_cm3_that_lower_it_by": {"a tenth": 2e+18, "half": 3.2e+19}, "with_1e20_defects_per_cm3": {"fall_at_300_K_percent": 69, "added_thermal_resistivity_at_300_K_m_K_per_kW": 2.6, "conductivity_at_300_K_with_part_of_the_scattering_W_per_m_K": {"the change of mass alone": 730, "the change of the bonds alone": 289}, "other_conductivities_W_per_m_K": {"at 200 K": {"pure": 1640, "with_defects": 399}, "at 400 K": {"pure": 626, "with_defects": 234}, "at 600 K": {"pure": 436, "with_defects": 207}, "with boundaries that limit free paths to 20 nm, at 300 K": {"pure": 69.5, "with_defects": 51.7}, "with boundaries that limit free paths to 100 nm, at 300 K": {"pure": 225, "with_defects": 109}, "with boundaries that limit free paths to 1000 nm, at 300 K": {"pure": 566, "with_defects": 169}}, "below_which_half_of_the_heat_is_carried_by_relaxation_times_at_300_K": {"frequency_THz": {"pure": 11}, "free_path_nm": {"pure": 290}}, "mean_scattering_rates_of_phonons_at_300_K_per_ns": {"3 THz": {"by_the_defects": 1.4, "by_their_mass_alone": 0.024, "by_their_bonds_alone": 2.9, "in_the_pure_crystal": 5.2}, "4 THz": {"by_the_defects": 5.4, "by_their_mass_alone": 0.075, "by_their_bonds_alone": 46, "in_the_pure_crystal": 9.2}, "6 THz": {"by_the_defects": 48, "by_their_mass_alone": 0.36, "by_their_bonds_alone": 45, "in_the_pure_crystal": 17}, "8 THz": {"by_the_defects": 270, "by_their_mass_alone": 1.1, "by_their_bonds_alone": 32, "in_the_pure_crystal": 23}, "12 THz": {"by_the_defects": 270, "by_their_mass_alone": 4.9, "by_their_bonds_alone": 180, "in_the_pure_crystal": 37}, "16 THz": {"by_the_defects": 160, "by_their_mass_alone": 18, "by_their_bonds_alone": 140, "in_the_pure_crystal": 69}}}, "lowest_resonance": {"frequency_THz": 9.3}, "the_guest's_neighbours": [{"to": "1 B", "distance_Å": 1.12, "stretching_constant_eV_per_Å2": 27.8}, {"to": "3 B", "distance_Å": 1.94, "stretching_constant_eV_per_Å2": 0.9}], "N's_neighbours_in_the_pure_crystal": [{"to": "4 B", "distance_Å": 1.56, "stretching_constant_eV_per_Å2": 10.0}], "principal_stiffnesses_against_moving_that_atom_alone_eV_per_Å2": {"H": [3.8, 3.8, 33.3], "N in the pure crystal": [37.6, 37.6, 37.6]}}}, "agreement": "At 300 K, 1e20 of these defects per cm³ lower the mean conductivity by 66% in r²SCAN, 67% in HSE06 and 69% in PBEsol. So the methods agree closely on the added resistivity, whose largest value is 1.16 times the smallest. Beside that of the N that it replaces, the guest's mean stiffness is 61% lower in r²SCAN, 62% lower in HSE06 and 64% lower in PBEsol. In every method the change of the bonds alone scatters more than that of mass. The lowest resonance is at 10 THz in r²SCAN, 10 THz in HSE06 and 9.3 THz in PBEsol.", "structure": {"host": {"cell_in_Å": {"r²SCAN": {"a": 3.613}, "HSE06": {"a": 3.597}, "PBEsol": {"a": 3.607}}, "sites_in_r²SCAN": [["B", "4a", 0.0, 0.0, 0.0], ["N", "4c", 0.25, 0.25, 0.25]], "starting_structure": "a measured one from the Crystallography Open Database"}, "the_guest's_place_in_r²SCAN_as_fractions_of_the_cell": [0.358, 0.141, 0.359], "nearby_atoms_in_r²SCAN_in_Å_from_the_guest_with_x_along_a_and_y_in_the_plane_of_a_and_b": [["H", 0.0, 0.0, 0.0], ["B", 0.64, -0.64, 0.64], ["B", -1.35, -0.44, -1.35], ["B", 0.44, 1.35, -1.35], ["B", -1.35, 1.35, 0.44], ["N", 1.47, 0.36, 1.47], ["N", -0.36, -1.47, 1.47], ["N", 1.47, -1.47, -0.36], ["N", 1.37, 2.17, -0.39], ["N", -2.17, -1.37, -0.39], ["N", -0.39, -1.37, -2.17], ["N", 1.37, 0.39, -2.17], ["N", -2.17, 0.39, 1.37], ["N", -0.39, 2.17, 1.37], ["B", 2.31, 1.27, 0.52], ["B", -1.27, -2.31, 0.52], ["B", 0.52, -2.31, -1.27], ["B", 2.31, -0.52, -1.27], ["B", -1.27, -0.52, 2.31], ["B", 0.52, 1.27, 2.31]]}, "notes": {"on all the methods": ["These values are for this defect alone, spread at random, with no clusters or precipitates. The higher concentrations may be far more than the crystal can dissolve.", "In r²SCAN the guest has moved 0.7 Å off the site of the N that it replaces, so it isn't a plain substitution.", "Spin–orbit coupling is left out.", "In r²SCAN, the added resistivity at 1e20 per cm³ changes by 1.9% without the finest mesh of wavevectors, by relaxation times, and by 0.26% if the second neighbours' own force constants come from the strain alone.", "In the small supercell, one k-point leaves a force of up to 0.16 eV/Å in r²SCAN on the structure that was relaxed with several. So the defect feels its periodic images strongly there, and the other methods' differences from r²SCAN are less sure.", "The pure crystal's own force constants and scattering rates were calculated once beforehand, in 86 core-hours, which the runs below leave out."], "on r²SCAN": ["Left free, it lost some of the symmetry of r²SCAN's structure in the small supercell, but gained under 1 meV by that. The single k-point lacks that symmetry too and is the likely cause, so it was relaxed again with the symmetry held, and that is the structure used."], "on HSE06": ["One distortion of the atoms around the defect is nearly unstable, with 4.9% of its stiffness in the pure crystal. Small errors in the force constants then matter much, so these values are rough."], "on PBEsol": ["One distortion of the atoms around the defect is nearly unstable, with 4% of its stiffness in the pure crystal. Small errors in the force constants then matter much, so these values are rough.", "Left free, it lost some of the symmetry of r²SCAN's structure in the small supercell, but gained under 1 meV by that. The single k-point lacks that symmetry too and is the likely cause, so it was relaxed again with the symmetry held, and that is the structure used."]}, "run_times": ["r²SCAN relaxation in VASP (64 atoms): 223 s on 32 vCPUs (AMD EPYC).", "r²SCAN relaxation in VASP, 3 runs (64 to 216 atoms): 37 to 1,133 s each on 16 vCPUs (AMD EPYC).", "r²SCAN force constants in VASP, 3 runs (64 to 216 atoms): 808 to 1,594 s each on 16 vCPUs (AMD EPYC, Intel Xeon).", "the change in the force constants, and the supercell's stability, 4 runs: 1 to 2 s each on 4 vCPUs (AMD EPYC).", "the change in the force constants, matched between the supercells, 3 runs: 1 to 2 s each on 4 vCPUs (Intel Xeon).", "the T-matrix, and the Boltzmann equation in phono3py, 3 runs: 274 to 297 s each on 16 vCPUs (AMD EPYC, Intel Xeon).", "the scattering's phase shifts, for any resonances, 3 runs: 82 to 102 s each on 16 vCPUs (AMD EPYC, Intel Xeon).", "HSE06 relaxation in VASP (64 atoms): 146 s on 16 vCPUs (AMD EPYC).", "HSE06 force constants in VASP (64 atoms): 841 s on 16 vCPUs (AMD EPYC).", "PBEsol relaxation in VASP, 2 runs (64 atoms): 40 to 67 s each on 16 vCPUs (AMD EPYC).", "PBEsol force constants in VASP (64 atoms): 131 s on 16 vCPUs (Intel Xeon)."]}